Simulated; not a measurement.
{"formula": "CuSe2O5", "space_group": "P2_1/c", "property": "magnetic ground state among collinear orders", "method": {"name": "r²SCAN", "program": "dft", "known_error": "On insulators without a U in our tests, it told rightly whether a magnet has a net moment or is an antiferromagnet in 124 of 135, missed measured ordered moments by 0.4 μB on average, and gave an order to 9 of 22 that really have none. Its competing phases and elements may have used any of our builds. Put on one zero, their energies agreed within 0.13 meV per atom in nine of ten, but about one magnetic run in fifty ended in another state."}, "notes": ["The moments are spins alone, and a site's is that within a sphere whose radius is about 0.4 of its atom's shortest bond.", "A label such as O1 counts that element's sites, in the structure's order."], "caution": "Some of these results are doubtful; see the notes after them.", "values": {"magnetic_order": "antiferromagnetic", "kind_of_order_is_decided_in_this_method": true, "net_moment_μB_per_formula_unit": 0.0, "site_moments_μB": {"Cu": [0.68, -0.68], "O1": [0.05, -0.05], "O2": [0.05, -0.05], "O3": [0.06, -0.06], "O5": [0.03, -0.03]}, "list_of_orders": [{"order": "spins opposed in all of the Cu–Cu pairs at 3.29 Å, none at 5.19 Å and none at 5.35 Å", "energy_meV_per_magnetic_atom": -4.6}, {"order": "the ground state's order (spins opposed in all of the Cu–Cu pairs at 3.29 Å, none at 5.19 Å and all at 5.35 Å)", "energy_meV_per_magnetic_atom": -4.4}, {"order": "spins opposed in none of the Cu–Cu pairs at 3.29 Å, all at 5.19 Å and none at 5.35 Å", "energy_meV_per_magnetic_atom": -3.4}, {"order": "spins opposed in none of the Cu–Cu pairs at 3.29 Å, all at 5.19 Å and all at 5.35 Å", "energy_meV_per_magnetic_atom": -3.3}, {"order": "parallel spins", "energy_meV_per_magnetic_atom": 0}]}, "structure": {"cell": {"a": 7.03, "b": 8.84, "c": 7.572, "beta": 108.1}, "sites": [["Cu", "4e", 0.172, 0.0163, 0.204], ["Se", "4e", 0.1649, 0.6884, 0.0296], ["Se", "4e", 0.3819, 0.2049, 0.9292], ["O", "4e", 0.0259, 0.6117, 0.8293], ["O", "4e", 0.1118, 0.6249, 0.4939], ["O", "4e", 0.22, 0.1522, 0.4148], ["O", "4e", 0.392, 0.6846, 0.958], ["O", "4e", 0.3806, 0.1187, 0.1269]], "relaxed_in": "r²SCAN", "starting_structure": "a calculated one from the Open Quantum Materials Database"}, "ground_state": {"method": "r²SCAN", "program": "dft", "energy_above_hull_meV_per_atom": 0}, "notes_on_the_results": {"notes": ["By their coarse meshes of k-points, the list's energies can be several meV off.", "Spins are opposed in all of the Cu–Cu pairs at 3.29 Å. The spins form alternating (1 1 −2) layers, 1.6 to 1.8 Å apart.", "This is the lowest state found from 14 collinear starts. The list's distances and energies, per Cu, are from rougher runs with fewer k-points, on the structure relaxed from parallel spins. With the full k-points, and relaxed only where that promised a gain, this state lies 4.4 meV per Cu below parallel spins. Relaxing this order promised next to no gain, so its structure is the one to which the parallel start relaxed. The order that is lowest in the list has no final run to set against this one, so the pattern of the opposed spins is in doubt. The list leaves out further states, from −3.1 up.", "Without a U, the gap in r²SCAN of a compound with moments on an open d shell can be several times too narrow."]}}